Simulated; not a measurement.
{"formula": "NiCr2S4", "space_group": "C2/m", "property": "orbital make-up of the electronic states", "method": {"name": "r²SCAN, with Löwdin's projections of the states", "program": "our DFT code", "known_error": "In our tests on 61 crystals, our DFT code and VASP agreed within 0.05 eV on a centre and 1 point on a share nine times in ten, but another choice of orbitals often changes a share by 10 to 60% of itself, and typically moves a centre by 0.1 eV, or by 0.3 for an early metal's d and 0.7 for a metal's p."}, "notes": ["Our DFT code projects the states on free atoms' orbitals, made orthogonal by Löwdin's method, and our own script averages over energy, so counts and shares are approximate.", "A shell's centre is the mean energy of the middle 80% of its filled states, over all its element's atoms, and its marks are the means around their 10% and 90% points. Its count includes its share of the bonds, so a formally empty shell has one too.", "Energies are from the valence-band top, and states are counted down to −12 eV, or −17 for Cr 3d and S 3p. A shell may have gaps between its marks, so its centre is a mean and needn't be a level. Weight in a distant band can pull a mark far out, and the centre too.", "The shares of the highest filled and the lowest empty state are means over any states that are degenerate with them. Those within 0.3 eV can differ, since a flatter band nearby can outweigh that state.", "The rest of the states lies in shells that aren't named, such as most elements' outer s, or in no orbital, as between the atoms. Most metals' empty p shells aren't projected on, so their neighbours' counts and shares take in part of that weight.", "The remaining notes are on the crystal's structure and ground state.", "A real form can lie above another if it is made at high pressure or temperature. DFT can also misrank two forms, as r²SCAN puts rutile above anatase, and hcp Co above bcc.", "r²SCAN's large moments can open a gap in a chalcogenide or pnictide of Fe, Co or Ni that is really a metal, as FeSe is, though a real gap may also be over twice as wide.", "r²SCAN can choose the wrong magnetic order, or give one to a crystal that really has none."], "caution": "The crystal's structure or ground state is in some doubt; see the notes after the results.", "structure": {"cell": {"a": 12.469, "b": 3.445, "c": 5.898, "beta": 117}, "sites": [["Ni", "2a", 0, 0, 0], ["Cr", "4i", 0.262, 0, 0.2818], ["S", "4i", 0.1208, 0, 0.4474], ["S", "4i", 0.3656, 0, 0.0214]], "relaxed_in": "r²SCAN", "starting_structure": "a calculated one from the Materials Project"}, "values": {"filled_shells": {"Ni 3d": {"electrons_per_atom": 8.5, "centre_eV": -2.74, "lower_mark_eV": -4.9, "upper_mark_eV": -1.3}, "Cr 3d": {"electrons_per_atom": 4.8, "centre_eV": -2.47, "lower_mark_eV": -6.0, "upper_mark_eV": -0.9}, "S 3p": {"electrons_per_atom": 4.7, "centre_eV": -3.57, "lower_mark_eV": -5.8, "upper_mark_eV": -1.1}}, "shares_within_0.3_eV_of_the_valence_band_top_percent": {"S 3p": 64, "Cr 3d": 20, "Ni 3d": 12, "the rest": 3}, "shares_within_0.3_eV_of_the_conduction_band_bottom_percent": {"Ni 3d": 46, "S 3p": 26, "Cr 3d": 23, "the rest": 5}, "shares_of_the_highest_filled_state_percent": {"S 3p": 67, "Ni 3d": 20, "Cr 3d": 9, "the rest": 3}, "shares_of_the_lowest_empty_state_percent": {"Ni 3d": 51, "S 3p": 23, "Cr 3d": 22, "the rest": 3}}, "ground_state": {"method": "r²SCAN", "program": "our DFT code", "energy_above_hull_meV_per_atom": 10, "magnetic_order": "antiferromagnetic"}, "notes_on_the_results": {"notes": ["The remaining notes are on the crystal's structure and ground state.", "The crystal lies 10 meV per atom above another structure of this formula, one from our own calculations in space group I4_1md.", "Against the structure on which the magnetic orders were first compared, the lowest one's relaxation strains the crystal by up to 1.7% and shifts atoms by up to 0.06 Å."]}, "run_times": {"this_property": ["Our DFT code, r²SCAN single point with density of states (14 atoms, 9×9×9 k-mesh, 17×17×17 k-mesh for the density of states, spin-polarised): 1.7 min on 16 vCPUs (AMD EPYC)."]}}